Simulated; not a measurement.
{"material": "Mo(110) on HfO₂(001) (baddeleyite structure)", "family": "metal films on oxides and halides", "design": {"metal": "Mo(110)", "substrate": "HfO2(001)"}, "interface": "Mo(110) on HfO₂(001) (baddeleyite structure)", "metal_structure": "bcc", "model": "A clean film on a clean face, at 0 K. It is strained to a common cell with at least six of its atoms to a layer, and never to a smaller one or a multiple of that, even where the two lattices match, so it usually meets the face at many different sites. The work of adhesion is the work to part them, or twice the metal's surface energy if that is less. The contact angle follows from it by the Young–Dupré equation.", "method": "r²SCAN+rVV10 with PAW at 450 eV, in the DFT code. The learned potential PET-MAD searched for the face's reconstruction and the film's placing, and DFT relaxed the lowest that it found, with the ceramic's lower half held and the film's outer layers rigid. There is no dipole correction. Each material's crystal and surface energy, and an insulator's band edges, were calculated once beforehand, and aren't among this design's timed runs.", "check_against_measurements": {"summary": "The work of adhesion was compared with published wetting, mostly read at second hand (Harding 1970, Ogino 1973, Li 1992, Gladkikh 2015, and others). Nearly all is of liquid drops, whose works were divided by 0.78, the median ratio of the liquids' measured tensions to the calculated surface energies. On 46 pairs, changes were 0.73 J/m² off, against 0.84 for predicting none, but changes of substrate alone were no better than predicting none, and Fe, Co and Ni on silica came out about 1 J/m² too low. So the least change is supported only for a change of metal. A single contact angle, fitted to all pairs, does better, at 0.60. Pairs that reacted in the laboratory were left out, though some are allowed here, such as Ti on MgO. The angle was not scored, and the height and the barrier are unchecked. Three pairs that were found later, on Y₂O₃ and BaTiO₃, were missed by 0.4 to 0.6 J/m², and leave those figures nearly as they are. Only 16 of the listed crystals were compared, so the rest are unchecked, as are films of Sb, Bi and compounds.", "properties": {"work of adhesion": {"bar": "missed, with an error in a change of 0.73 J/m² where at most 0.45 was allowed, and 73% of signs right where 80% were needed", "least_change_taken_as_resolved": "0.8 J/m²"}}, "failed": {"a work of adhesion's change between two substrates": "an error in a change of 0.68 J/m², against a bar of 0.45 and 0.60 for predicting no change"}}, "work_of_adhesion_J_per_m2": 2.21, "work_to_part_J_per_m2": 2.21, "work_to_part_before_sides_relax_J_per_m2": 2.94, "work_to_part_by_PET_MAD_J_per_m2": 1.64, "given_back_as_sides_relax_J_per_m2": {"film": 0.26, "ceramic": 0.48}, "contact_angle_degrees": 110, "metal_surface_energy_J_per_m2": 3.37, "ceramic_surface_energy_mean_of_both_faces_J_per_m2": 2.01, "first_layer_above_highest_ceramic_atom_angstrom": 1.51, "first_layer_to_nearest_ceramic_atom": {"Mo–O": {"least_angstrom": 2.11, "mean_angstrom": 2.28, "film_atoms": 11, "film_atoms_near_the_least": 10, "near_means_within_angstrom": 0.35}, "Mo–Hf": {"least_angstrom": 2.79, "mean_angstrom": 3.13, "film_atoms": 11, "film_atoms_near_the_least": 6, "near_means_within_angstrom": 0.35}}, "in_the_top_angstrom_of_a_cell_of_the_bare_face": "2 O and 1 Hf", "area_angstrom2": 79.2, "film_principal_strains": [0.0361, -0.0056], "angle_as_laid_between_film_shortest_in_plane_bond_and_face_shortest_repeat_degrees": 9.6, "k_mesh": [5, 2, 1], "electron_barrier_with_HSE06_edges_eV": 1.54, "ceramic_HSE06_gap_on_its_mesh_eV": 5.71, "barrier_range_over_the_middle_atoms_eV": 0.59, "barrier_definition": "The bulk's HSE06 conduction edge, lined up on the electrostatic potential at the slab's middle atoms, less the slab's r²SCAN+rVV10 Fermi level. The range is the span of those atoms' line-ups. That span is between single sites of a thin, relaxed slab, and isn't the mean's error. In 173 test designs the innermost atoms alone moved the mean by at most about 0.25 eV.", "bulk_HSE06_and_r2SCAN_edges_seconds_on_16_CPUs": 60, "crystals": ["HfO₂ is indexed in P21/c, with a = 5.092 Å, b = 5.184 Å, c = 5.259 Å, β = 99.3°, as DFT relaxed it."], "structure_relaxed_by_PET_MAD": {"cell_angstrom": [[0.0, 5.184, 0.0], [-15.277, 0.0, 0.0], [0.0, 0.0, 29.274]], "elements": ["O", "O", "O", "O", "O", "O", "Hf", "Hf", "Hf", "Hf", "Hf", "Hf", "O", "O", "O", "O", "O", "O", "O", "O", "O", "O", "O", "O", "Hf", "Hf", "Hf", "Hf", "Hf", "Hf", "O", "O", "O", "O", "O", "O", "O", "O", "O", "O", "O", "O", "Hf", "Hf", "Hf", "Hf", "Hf", "Hf", "O", "O", "O", "O", "O", "O", "O", "O", "O", "O", "O", "O", "Hf", "Hf", "Hf", "Hf", "Hf", "Hf", "O", "O", "O", "O", "O", "O", "Mo", "Mo", "Mo", "Mo", "Mo", "Mo", "Mo", "Mo", "Mo", "Mo", "Mo", "Mo", "Mo", "Mo", "Mo", "Mo", "Mo", "Mo", "Mo", "Mo", "Mo", "Mo", "Mo", "Mo", "Mo", "Mo", "Mo", "Mo", "Mo", "Mo", "Mo", "Mo", "Mo", "Mo", "Mo", "Mo", "Mo", "Mo", "Mo", "Mo", "Mo", "Mo", "Mo", "Mo"], "positions_angstrom": [[-8.697, 1.514, 5.5], [-3.605, 1.514, 5.5], [-13.789, 1.514, 5.5], [-6.39, 4.166, 5.854], [-1.298, 4.166, 5.854], [-11.482, 4.166, 5.854], [-9.917, 0.239, 6.414], [-4.824, 0.239, 6.414], [-15.009, 0.239, 6.414], [-7.562, 2.762, 6.657], [-2.47, 2.762, 6.657], [-12.654, 2.762, 6.657], [-6.056, 1.546, 7.155], [-0.964, 1.546, 7.155], [-11.149, 1.546, 7.155], [-9.146, 3.871, 7.583], [-4.054, 3.871, 7.583], [-14.238, 3.871, 7.583], [-8.776, 1.202, 8.057], [-3.684, 1.202, 8.057], [-13.869, 1.202, 8.057], [-6.828, 3.508, 8.587], [-1.736, 3.508, 8.587], [-11.92, 3.508, 8.587], [-5.155, 2.372, 8.974], [-0.063, 2.372, 8.974], [-10.248, 2.372, 8.974], [-8.012, 4.947, 9.362], [-2.92, 4.947, 9.362], [-13.104, 4.947, 9.362], [-6.357, 0.927, 9.732], [-1.264, 0.927, 9.732], [-11.449, 0.927, 9.732], [-9.597, 3.844, 10.377], [-4.505, 3.844, 10.377], [-14.69, 3.844, 10.377], [-9.113, 1.309, 10.692], [-4.027, 1.317, 10.686], [-14.217, 1.322, 10.712], [-7.222, 4.202, 11.239], [-2.159, 4.255, 11.245], [-12.325, 4.22, 11.227], [-5.587, 0.203, 11.6], [-0.521, 0.235, 11.602], [-10.693, 0.205, 11.586], [-8.432, 2.789, 11.998], [-3.358, 2.81, 11.999], [-13.582, 2.842, 12.011], [-6.823, 1.552, 12.516], [-1.661, 1.684, 12.434], [-11.924, 1.607, 12.448], [-9.947, 3.921, 12.921], [-4.911, 3.906, 12.99], [-15.052, 4.022, 12.977], [-9.528, 1.301, 13.374], [-4.432, 1.307, 13.33], [-14.589, 1.432, 13.463], [-7.604, 3.524, 13.886], [-2.534, 3.601, 13.841], [-12.664, 3.652, 13.829], [-5.971, 2.399, 14.298], [-0.95, 2.487, 14.324], [-11.1, 2.449, 14.204], [-8.758, 4.98, 14.56], [-3.72, 5.017, 14.594], [-13.8, 5.105, 14.591], [-7.11, 0.917, 15.295], [-2.096, 0.968, 15.038], [-12.07, 0.982, 15.249], [-5.354, 4.03, 15.63], [-15.196, 3.916, 15.564], [-10.229, 3.85, 15.448], [-18.008, 6.417, 17.071], [-16.626, 4.004, 17.216], [-15.187, 6.812, 17.349], [-20.802, 5.943, 16.973], [-19.307, 3.482, 17.216], [-23.486, 5.744, 17.209], [-22.102, 3.281, 17.226], [-26.354, 5.052, 17.026], [-24.821, 7.977, 17.193], [-29.199, 4.369, 17.301], [-27.827, 7.211, 17.163], [-17.3, 7.816, 19.331], [-15.929, 5.454, 19.348], [-14.52, 3.089, 19.39], [-20.053, 7.339, 19.306], [-18.701, 5.007, 19.298], [-22.802, 6.931, 19.343], [-21.45, 4.554, 19.3], [-25.624, 6.449, 19.253], [-24.238, 4.117, 19.304], [-28.359, 5.93, 19.338], [-26.989, 3.602, 19.25], [-17.978, 6.42, 21.551], [-16.589, 4.063, 21.551], [-15.2, 6.891, 21.551], [-20.756, 5.948, 21.551], [-19.367, 3.592, 21.551], [-23.533, 5.477, 21.551], [-22.144, 3.121, 21.551], [-26.311, 5.006, 21.551], [-24.922, 7.834, 21.551], [-29.088, 4.535, 21.551], [-27.7, 7.362, 21.551], [-17.284, 7.834, 23.774], [-15.895, 5.477, 23.774], [-14.506, 3.121, 23.774], [-20.061, 7.362, 23.774], [-18.672, 5.006, 23.774], [-22.839, 6.891, 23.774], [-21.45, 4.535, 23.774], [-25.616, 6.42, 23.774], [-24.228, 4.063, 23.774], [-28.394, 5.948, 23.774], [-27.005, 3.592, 23.774]]}, "structure_relaxed_by_DFT": {"cell_angstrom": [[0.0, 5.184, 0.0], [-15.277, 0.0, 0.0], [0.0, 0.0, 29.274]], "elements": ["O", "O", "O", "O", "O", "O", "Hf", "Hf", "Hf", "Hf", "Hf", "Hf", "O", "O", "O", "O", "O", "O", "O", "O", "O", "O", "O", "O", "Hf", "Hf", "Hf", "Hf", "Hf", "Hf", "O", "O", "O", "O", "O", "O", "O", "O", "O", "O", "O", "O", "Hf", "Hf", "Hf", "Hf", "Hf", "Hf", "O", "O", "O", "O", "O", "O", "O", "O", "O", "O", "O", "O", "Hf", "Hf", "Hf", "Hf", "Hf", "Hf", "O", "O", "O", "O", "O", "O", "Mo", "Mo", "Mo", "Mo", "Mo", "Mo", "Mo", "Mo", "Mo", "Mo", "Mo", "Mo", "Mo", "Mo", "Mo", "Mo", "Mo", "Mo", "Mo", "Mo", "Mo", "Mo", "Mo", "Mo", "Mo", "Mo", "Mo", "Mo", "Mo", "Mo", "Mo", "Mo", "Mo", "Mo", "Mo", "Mo", "Mo", "Mo", "Mo", "Mo", "Mo", "Mo", "Mo", "Mo"], "positions_angstrom": [[-8.697, 1.514, 5.5], [-3.605, 1.514, 5.5], [-13.789, 1.514, 5.5], [-6.39, 4.166, 5.854], [-1.298, 4.166, 5.854], [-11.482, 4.166, 5.854], [-9.917, 0.239, 6.414], [-4.824, 0.239, 6.414], [-15.009, 0.239, 6.414], [-7.562, 2.762, 6.657], [-2.47, 2.762, 6.657], [-12.654, 2.762, 6.657], [-6.056, 1.546, 7.155], [-0.964, 1.546, 7.155], [-11.149, 1.546, 7.155], [-9.146, 3.871, 7.583], [-4.054, 3.871, 7.583], [-14.238, 3.871, 7.583], [-8.776, 1.202, 8.057], [-3.684, 1.202, 8.057], [-13.869, 1.202, 8.057], [-6.828, 3.508, 8.587], [-1.736, 3.508, 8.587], [-11.92, 3.508, 8.587], [-5.155, 2.372, 8.974], [-0.063, 2.372, 8.974], [-10.248, 2.372, 8.974], [-8.012, 4.947, 9.362], [-2.92, 4.947, 9.362], [-13.104, 4.947, 9.362], [-6.357, 0.927, 9.732], [-1.264, 0.927, 9.732], [-11.449, 0.927, 9.732], [-9.597, 3.844, 10.377], [-4.505, 3.844, 10.377], [-14.69, 3.844, 10.377], [-9.118, 1.313, 10.662], [-4.031, 1.324, 10.663], [-14.22, 1.324, 10.682], [-7.221, 4.206, 11.221], [-2.16, 4.263, 11.225], [-12.32, 4.222, 11.2], [-5.581, 0.208, 11.616], [-0.521, 0.252, 11.624], [-10.692, 0.213, 11.601], [-8.425, 2.786, 12.008], [-3.339, 2.81, 12.02], [-13.575, 2.847, 12.018], [-6.833, 1.543, 12.485], [-1.671, 1.688, 12.406], [-11.937, 1.599, 12.426], [-9.946, 3.929, 12.895], [-4.904, 3.92, 12.98], [-15.042, 4.032, 12.948], [-9.541, 1.307, 13.324], [-4.45, 1.312, 13.3], [-14.611, 1.443, 13.411], [-7.606, 3.514, 13.864], [-2.505, 3.627, 13.816], [-12.65, 3.662, 13.791], [-5.972, 2.398, 14.315], [-0.91, 2.519, 14.358], [-11.089, 2.461, 14.203], [-8.741, 4.998, 14.525], [-3.725, 5.014, 14.558], [-13.787, 5.135, 14.554], [-7.105, 0.901, 15.214], [-2.176, 1.035, 14.964], [-12.078, 1.003, 15.191], [-5.376, 4.054, 15.614], [-15.282, 4.094, 15.483], [-10.224, 3.871, 15.397], [-17.968, 6.429, 16.998], [-16.628, 4.038, 17.166], [-15.206, 6.817, 17.31], [-20.828, 5.923, 16.925], [-19.297, 3.481, 17.159], [-23.505, 5.778, 17.155], [-22.111, 3.289, 17.201], [-26.39, 5.05, 16.986], [-24.819, 8.007, 17.131], [-29.186, 4.352, 17.24], [-27.861, 7.238, 17.1], [-17.32, 7.816, 19.314], [-15.951, 5.444, 19.304], [-14.522, 3.082, 19.333], [-20.053, 7.355, 19.258], [-18.714, 5.007, 19.243], [-22.819, 6.932, 19.302], [-21.463, 4.566, 19.277], [-25.64, 6.449, 19.222], [-24.259, 4.125, 19.264], [-28.366, 5.925, 19.292], [-27.0, 3.597, 19.233], [-17.987, 6.421, 21.476], [-16.598, 4.065, 21.476], [-15.21, 6.892, 21.476], [-20.765, 5.95, 21.476], [-19.376, 3.594, 21.476], [-23.542, 5.479, 21.476], [-22.154, 3.122, 21.476], [-26.32, 5.008, 21.476], [-24.931, 7.835, 21.476], [-29.098, 4.536, 21.476], [-27.709, 7.364, 21.476], [-17.293, 7.835, 23.699], [-15.904, 5.479, 23.699], [-14.515, 3.122, 23.699], [-20.07, 7.364, 23.699], [-18.682, 5.007, 23.699], [-22.848, 6.892, 23.699], [-21.459, 4.536, 23.699], [-25.626, 6.421, 23.699], [-24.237, 4.065, 23.699], [-28.403, 5.95, 23.699], [-27.014, 3.594, 23.699]]}, "run_times": ["search of a film's placings with PET-MAD (116 atoms): 84 s on 16 vCPUs (AMD EPYC).", "r²SCAN+rVV10 relaxation of a slab, 5 runs (44 to 116 atoms): 52 to 359 s each on 16 vCPUs (AMD EPYC, Intel Xeon).", "r²SCAN+rVV10 levels of a slab (116 atoms): 237 s on 16 vCPUs (Intel Xeon)."]}